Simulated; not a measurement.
{"formula": "SrAu2O4", "space_group": "I4_1/a", "property": "point defect", "of": {"defect": "Sr on Au's site"}, "method": {"name": "r²SCAN supercell at one k-point, searched from several starting structures in PBEsol, corrected for its size, and set against HSE06's band edges", "program": "VASP 6.6.1, with our DFT code for the band edges and the permittivity, and pydefect 0.10.1 for the correction", "known_error": "This sort of defect wasn't checked systematically, but donors' levels deeper than 0.1 eV were 0.4 eV from measured ones on average, and anion vacancies' 0.6 eV, and localised holes were up to 0.8 eV too deep; formation energies were 0.5 eV off for Schottky and Frenkel pairs, nearly all in halides, and a like calculation of neutral oxygen vacancies was 0.8 eV off."}, "notes": ["Charges from +1 to −1 were calculated, in a supercell of 70 atoms whose images lie 10.2 Å apart. There, at one mean-value k-point, away from Γ, VASP relaxed eight defect structures with PBEsol, and then, with r²SCAN, the best at each charge that the defect held. A relaxation stops, often at its first step in the second functional, once it is predicted to gain under 4 meV more in the first or 8 meV in the second, and that gain is counted. One that runs out of steps may have up to 50 meV left. The size correction (after Kumagai and Oba) uses a static permittivity of 8.9 to 10.8 by axis.", "The remaining notes are on the crystal's structure and ground state.", "In our tests on compounds of Rh, Ir, Pd, Pt or Au with oxygen or a halogen, the gap in r²SCAN was typically 30 to 50% narrower than HSE06's, which may itself be too wide.", "With spin–orbit coupling a gap in r²SCAN is usually too narrow, so it needn't be nearer the real one than the gap without."], "caution": "Some of these results are doubtful; see the notes after them.", "values": {"host_band_gap_eV": 3.25, "stable_charges": [0, -1], "further_charges_may_be_stable": true, "transition_levels": [{"charges": "0/-1", "above_valence_band_eV": null, "below_conduction_band_eV": null}], "formation_energy_with_fermi_level_at_valence_band_top_eV": {"0": null, "-1": 3.44}, "formation_energy_with_fermi_level_in_mid_gap_eV": 1.82, "growth_for_these_energies": {"chemical_potentials_from_elements_at_0_K_eV": {"Sr": -5.19, "Au": 0.0}, "in_equilibrium_with": ["elemental Au", "solid Sr₅Au₂O₈ from the Materials Project"]}, "unpaired_electrons": {"0": 1, "-1": 0}}, "structure": {"origin_choice": 2, "cell": {"a": 6.213, "c": 10.188}, "sites": [["Sr", "4a", 0, 0.25, 0.125], ["Au", "8d", 0, 0, 0.5], ["O", "16f", 0.151, 0.4692, 0.3268]], "relaxed_in": "r²SCAN", "starting_structure": "a measured one from the Crystallography Open Database"}, "ground_state": {"method": "r²SCAN", "program": "our DFT code", "energy_above_hull_meV_per_atom": 0, "magnetic_order": "none"}, "notes_on_the_results": {"notes": ["Aligned by the mean electrostatic potential, HSE06's valence-band top lies 0.92 eV below r²SCAN's, and its conduction-band bottom 0.43 eV above r²SCAN's, whose gap is 1.90 eV with the supercell's settings. These values leave out spin–orbit coupling, which narrows the ground state's gap by 0.11 eV. Unless it is said below, a deep level stays put while those edges move, so its depth changes by that edge's shift.", "At the level (0/−1) the hole is localised on and around one O (one with 1 Au and 3 Sr neighbours). Its energy is taken from the orbital that it empties, in the distorted cell with that orbital filled, since r²SCAN would spread it out, and moves with the valence-band top from r²SCAN to HSE06. In our tests holes that spread this far over their neighbours came out 0.2 to 0.3 eV too deep in a cell of the usual size. It isn't known whether the defect can turn positive, since no starting structure put a second hole into the first one's distortion. It isn't clear whether one of its orbitals shifts with a band edge from r²SCAN to HSE06, which leaves its acceptor level (between 0.74 and 1.25 eV above the valence-band top) unsettled.", "At a charge of −1, it has 4 O at 2.36 Å, where Au had 4 O at 2.01 Å. At a charge of 0 the defect has the localised hole. 30% of its orbital is on one O, with 30% on another O and 15% in all on two Au, up to 5.5 Å away. The first O's bond to Au, of 1.97 Å, hardly changes, and its 3 bonds to Sr, of 2.36 to 2.52 Å, change by between −0.03 and +0.08 Å.", "By these energies the crystal can't form from O₂ at 1000 K and 1 bar (−1.10 eV for O), so the growth that needs the least of that gas is taken, whether or not it is the best.", "At a charge of 0 the defect can capture an electron from the conduction-band bottom, which frees 2.52 eV. Its luminescence isn't settled, since its level (0/−1) turns on whether one of its orbitals moves with a band edge, which is in doubt, so these numbers are only for information. The atoms then move, by 1.5 amu^½ Å in mass-weighted distance, and give 0.19 eV to phonons, so the emission peaks at 2.32 eV. Of that relaxation, 0.11 eV is the correction for the cell's size, mostly for the ions' polarisation beyond it. The motion and its forces are only those within the cell. By the forces that set off that motion, the phonons' mean energy is 45 meV, and so the Huang–Rhys factor is 4.3. That makes the band 0.22 eV wide at half its height in the cold, and 0.26 eV at 300 K. The two states' parabolas cross 7.0 eV up, which is the classical barrier to capture without light. Any error in HSE06's gap passes into these energies.", "Whether the perfect crystal traps a hole as deeply isn't known.", "These numbers aren't settled, and are only for information. With the Fermi level at the valence-band top, the formation energy came out at 2.71 eV at a charge of 0. Counted from the valence-band top, the runs put the level (0/−1) at 0.74 eV.", "Only the nearest neighbours are listed, so longer bonds may be left out. HSE06 often makes so wide a gap too narrow, by a few tenths of an eV or, in the widest, by over 2 eV, so levels may lie further from one edge or both than is given, and one just inside the true gap may be missed. The edges' error also passes into the formation energies of charged states, and of those with a shallow or localised carrier."]}, "run_times": {"this_property": ["Our DFT code, r²SCAN single point (14 atoms, 4×4×4 k-mesh): 8 s on 4 vCPUs (AMD EPYC).", "Our DFT code, HSE06 single point with band energies (14 atoms, 4×4×4 k-mesh, bands at 2 k-points): 44 s on 16 vCPUs (AMD EPYC).", "Our DFT code, r²SCAN single point with band energies (14 atoms, 5×5×5 k-mesh, bands at 4 k-points): 10 s on 4 vCPUs (AMD EPYC).", "Our DFT code, r²SCAN DFPT Γ-point phonons, permittivity and Born charges with their ground state (14 atoms, 75 k-points, further k-points of its own for the field's response): 20 s on 16 vCPUs (AMD EPYC).", "pydefect, finite-size charge corrections, 14 runs: 2 to 3 s each on 4 vCPUs, summing to 32 s.", "Its runs, timed or not, include those on the perfect crystal, and any on an element, but not those behind its hull of competing phases."]}}